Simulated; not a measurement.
{"formula": "PbSe", "space_group": "Fm-3m", "property": "a dopant's or impurity's charge states, levels and formation energy", "of": {"defect": "Cu on Pb's site"}, "series": ["Guests on Pb's site in PbSe (Fm-3m)", "Cu on Pb's site in different crystals"], "results": {"r²SCAN+rVV10": {"method": {"name": "r²SCAN+rVV10 supercell at one k-point, searched from several starting structures in PBEsol, corrected for its size, and set against HSE06's band edges, with the energies of the states that are stable or nearly so from a larger supercell of 128 atoms at four k-points", "program": "VASP 6.6.1 for the supercells and the alignment of the band edges, and our DFT code for the host's permittivities, gap in HSE06 and competing phases, with our own scripts for the search, the relaxations and the size correction", "known_error": "As it's run here, against 45 measured levels of 3d metals on a site (19 in Si or Ge), this method was 0.21 eV off on average, or 17% of the gap (101% at worst), and mostly too high, where guessing mid-gap is 24% off. Any that it didn't find in the gap (8) count as at its edge. That missed our pass mark, since it often mistook the change from one guest to another. As it's run here, 30 levels of 3d metals were 0.19 eV from measured ones on average, or 22% of their mean depth, and mostly too high. Any that it didn't find in the gap (1) count as at its edge. For impurities of all sorts it missed our pass mark in Ge, since it lacked over a fifth of the levels and it often mistook the change from one guest to another: 29 levels were 24% of the gap off on average, and mostly too high. The tests of the method as it's run here weren't blind: the calculation, and our rules for which values count, were refined after results on those cases had been seen, though nothing was fitted to them. With earlier builds and no larger supercell, a blind test passed our mark on 28 levels of Ti to Cu, nearly all in tetrahedral semiconductors, whose depths were 0.18 eV from measured ones on average (21% of the mean depth), though both in gaps of over 3.5 eV were 0.8 eV too high. Formation energies were checked only for 8 interstitial 3d metals in Si, and were 0.43 eV (16%) from measured ones on average, and mostly too low.", "formation_energies": "They are VASP's, all lowered by 0.01 eV, which is our DFT code's difference from it on single points at a charge of −1, each with its own elements. That is because VASP's PAW files here are lighter."}, "values": {"host_band_gap_in_HSE06_eV": 0.72, "stable_charges": [0, -1], "transition_levels": [{"charges": "0/-1", "rests_on": "a hydrogen-like model with r²SCAN's band mass", "above_valence_band_eV": 0.0, "below_conduction_band_eV": 0.72, "kind": "shallow acceptor"}], "formation_energy_with_fermi_level_at_valence_band_top_eV": {"0": 0.86, "-1": 0.87}, "formation_energy_with_fermi_level_in_mid_gap_eV": 0.51, "growth_for_these_energies": {"favours_the_defect": "most", "chemical_potentials_from_elements_at_0_K_eV": {"Cu": -0.16, "Pb": -1.11}, "in_equilibrium_with": ["solid CuSe from our own calculations"]}}, "bader_charges": {"method": "Bader's partition of r²SCAN+rVV10's density in our DFT code, on VASP's structures and spins, in units of e. They are usually much smaller than formal charges.", "by_the_cell's_charge": {"−1": {"guest": 0.37, "atom_that_it_replaces": 0.96, "nearest_neighbours": [{"element": "Se", "count": 3, "mean_charge": -0.92, "in_the_perfect_crystal": -0.96}]}}}, "second_code": {"method": "Our DFT code repeated the stable states in r²SCAN+rVV10 as single points on VASP's structures and spins, with its own PAW files and its own energies of the elements. It then searched each for a lower electronic state, with the spin free and the atoms held. The structures, the band edges, any change in a larger supercell and any hydrogen-like estimate are taken from the first calculation, so those aren't checked.", "formation_energy_from_the_elements_in_mid_gap": {"VASP_eV": 1.46, "dft_eV": 1.46, "difference_as_percent": -0.3}, "search_by_charge": {"−1": "It found no state more than 0.05 eV lower."}}}, "HSE06": {"method": {"name": "HSE06 supercell at one k-point, with the atoms relaxed from where r²SCAN+rVV10 left them after a search in PBEsol, and also from where the other hybrid did, and corrected for its size, with r²SCAN+rVV10's changes of energy in a larger supercell of 128 atoms at four k-points", "program": "Our DFT code, after the semilocal runs in VASP 6.6.1, with our own scripts for the search, the relaxations and the size correction", "known_error": "As it's run here, against 45 measured levels of 3d metals on a site (19 in Si or Ge), this method was 0.18 eV off on average, or 16% of the gap (101% at worst), where guessing mid-gap is 24% off. Any that it didn't find in the gap (7) count as at its edge. That missed our pass mark, since it often mistook the change from one guest to another. As it's run here, 30 levels of 3d metals were 0.18 eV from measured ones on average, or 21% of their mean depth. Any that it didn't find in the gap (5) count as at its edge. For impurities of all sorts it missed our pass mark in Ge, since it lacked over a fifth of the levels and it often mistook the change from one guest to another: 30 levels were 24% of the gap off on average, and mostly too high. The tests of the method as it's run here weren't blind: the calculation, and our rules for which values count, were refined after results on those cases had been seen, though nothing was fitted to them."}, "values": {"host_band_gap_eV": 0.72, "stable_charges": [0, -1], "transition_levels": [{"charges": "0/-1", "rests_on": "a hydrogen-like model with r²SCAN's band mass", "above_valence_band_eV": 0.0, "below_conduction_band_eV": 0.72, "kind": "shallow acceptor"}]}}, "DD-RSH-CAM": {"method": {"name": "DD-RSH-CAM supercell at one k-point, with the atoms relaxed from where r²SCAN+rVV10 left them after a search in PBEsol, and also from where the other hybrid did, and corrected for its size, with r²SCAN+rVV10's changes of energy in a larger supercell of 128 atoms at four k-points", "program": "Our DFT code, after the semilocal runs in VASP 6.6.1, with our own scripts for the search, the relaxations and the size correction", "known_error": "As it's run here, against 42 measured levels of 3d metals on a site (19 in Si or Ge), this method was 0.23 eV off on average, or 19% of the gap (89% at worst), where guessing mid-gap is 24% off. Any that it didn't find in the gap (7) count as at its edge. That missed our pass mark, since it often mistook the change from one guest to another. It gave no value for 3 more. As it's run here, 27 levels of 3d metals were 0.44 eV from measured ones on average, or 51% of their mean depth. We count that as a miss. Any that it didn't find in the gap (7) count as at its edge. It gave no value for 3 more, which may be the harder ones. For impurities of all sorts it missed our pass mark in Ge, since it lacked over a fifth of the levels and it often mistook the change from one guest to another: 30 levels were 23% of the gap off on average, and mostly too high. The tests of the method as it's run here weren't blind: the calculation, and our rules for which values count, were refined after results on those cases had been seen, though nothing was fitted to them."}, "values": {"host_band_gap_eV": 0.54, "stable_charges": [0, -1], "transition_levels": [{"charges": "0/-1", "rests_on": "a hydrogen-like model with r²SCAN's band mass", "above_valence_band_eV": 0.0, "below_conduction_band_eV": 0.54, "kind": "shallow acceptor"}]}}}, "formation_energy_from_the_elements_in_mid_gap": {"about": "The guest comes from its element at 0 K, and any atom that it replaces returns to its own, so no compound limits their chemical potentials. The Fermi level is in the middle of HSE06's gap, and each method has its own lowest charge there. The elements have r²SCAN's structures and magnetic orders in each method, but for weak moments and moves worth under 0.05 eV, and any change that r²SCAN found in a larger supercell is added in each. Unless it's noted otherwise, the r²SCAN and rev-vdW-DF2 values are VASP's, shifted by our DFT code's difference from it on single points in r²SCAN. The HSE06 value comes from the same code and supercells as its levels, with no dispersion forces. The rev-vdW-DF2 value comes from single points in VASP on r²SCAN's structures and spins, at each charge within 0.5 eV of the lowest in r²SCAN. HSE06's and rev-vdW-DF2's formation energies haven't been checked against measurements.", "r²SCAN+rVV10": {"program": "VASP, shifted towards our DFT code", "charge": -1, "energy_eV": 1.46}, "HSE06": {"program": "our DFT code", "charge": -1, "energy_eV": 0.92, "by_charge_with_fermi_level_at_valence_band_top_eV": {"−1": 1.28}}, "rev-vdW-DF2": {"program": "VASP, shifted towards our DFT code", "charge": -1, "energy_eV": 1.35}, "agreement": {"on_the_sign": "they agree", "spread_eV": 0.54, "spread_as_percent_of_the_mean_size": 43}}, "explaining_quantities": {"about": "These are for the first supercell, and the charges that came out stable, except those whose energy is only an estimate. Each functional relaxes from the last one's structure, and stops once it's predicted to gain under 8 meV more (16 in r²SCAN, after its first step), so distances may be a few hundredths of an Å off its own minimum, or still the last one's. One k-point can split bonds that should be equal, by as much as 6% for a soft centre in a narrow gap, and so a splitting of that size doesn't show a real distortion. A guest's move off its site may be false too. Orbitals are Kohn–Sham ones at the supercell's one k-point, which misses the band edges, and count from that functional's own valence-band top with no correction for the cell's charge, so they aren't transition levels. The nearest atoms needn't all be bonded.", "host_band_edges_on_r²SCAN+rVV10's_structure_with_the_mean_potentials_aligned": {"r²SCAN+rVV10": {"valence_band_top_eV": 0.0, "conduction_band_bottom_eV": 0.57}, "HSE06": {"valence_band_top_eV": -0.12, "conduction_band_bottom_eV": 0.6}}, "host_static_permittivity_in_r²SCAN_principal_values": [215.4, 215.4, 215.4], "r²SCAN+rVV10": {"moments_and_shares": "within VASP's atomic spheres", "nearest_atoms_of_the_replaced_atom_Å": {"Se": [3.07, 3.07, 3.07, 3.07, 3.07, 3.07]}, "by_charge": {"-1": {"nearest_atoms_Å": {"Se": [2.38, 2.39, 2.39], "Pb": [3.31, 3.31, 3.4]}, "guest_off_its_site_Å": 1.43, "largest_move_of_a_host_atom_Å": 0.19, "the_cell's_moment_μB": 0, "highest_filled_orbital": {"eV": -0.34, "percent_on_the_guest": 24}, "lowest_empty_orbital": {"eV": 0.95, "percent_on_the_guest": 1}}}}, "HSE06": {"moments_and_shares": "Hirshfeld's and Voronoi's, in our DFT code", "nearest_atoms_of_the_replaced_atom_Å": {"Se": [3.07, 3.07, 3.07, 3.07, 3.07, 3.07]}, "by_charge": {"-1": {"nearest_atoms_Å": {"Se": [2.42, 2.43, 2.43], "Pb": [3.35, 3.35, 3.44]}, "guest_off_its_site_Å": 1.36, "largest_move_of_a_host_atom_Å": 0.17, "the_cell's_moment_μB": 0, "highest_filled_orbital": {"eV": -0.42, "percent_on_the_guest": 1}, "lowest_empty_orbital": {"eV": 1.13, "percent_on_the_guest": 1}}}}, "DD-RSH-CAM": {"moments_and_shares": "Hirshfeld's and Voronoi's, in our DFT code", "nearest_atoms_of_the_replaced_atom_Å": {"Se": [3.07, 3.07, 3.07, 3.07, 3.07, 3.07]}, "by_charge": {"-1": {"nearest_atoms_Å": {"Se": [2.46, 2.46, 2.47], "Pb": [3.45, 3.45, 3.52]}, "guest_off_its_site_Å": 1.23, "largest_move_of_a_host_atom_Å": 0.17, "the_cell's_moment_μB": 0, "highest_filled_orbital": {"eV": -0.45, "percent_on_the_guest": 1}, "lowest_empty_orbital": {"eV": 0.95, "percent_on_the_guest": 1}}}}}, "structure": {"host": {"relaxed_in": "r²SCAN+rVV10", "relaxed_by": "our DFT code", "cell": {"a": 6.141}, "sites": [["Pb", "4a", 0, 0, 0], ["Se", "4b", 0.5, 0.5, 0.5]], "starting_structure": "a measured one from the Crystallography Open Database"}, "defect_in_r²SCAN+rVV10": {"supercell_vectors_Å": [[9.211, 0.0, -9.211], [0.0, 9.211, -9.211], [9.211, 9.211, 0.0]], "the_16_nearest_atoms_from_the_guest_by_charge_Å": {"-1": [["Se", -0.85, 2.05, -0.85], ["Se", 2.09, -0.84, -0.82], ["Se", -0.82, -0.84, 2.09], ["Pb", -0.73, 2.23, 2.33], ["Pb", 2.33, 2.23, -0.74], ["Pb", 2.34, -0.83, 2.33], ["Se", 2.24, 2.23, 2.24], ["Se", -0.83, -0.87, -3.95], ["Se", -3.96, -0.87, -0.82], ["Se", -0.85, -4.03, -0.85], ["Pb", -3.79, 2.17, -0.72], ["Pb", -0.72, 2.17, -3.8], ["Pb", -3.77, -0.83, 2.26], ["Pb", 2.27, -0.83, -3.78], ["Pb", -0.73, -3.87, 2.26], ["Pb", 2.26, -3.87, -0.73]]}}}, "notes": {"on all the methods": ["Charges from +1 to −3 were calculated, in a supercell of 54 atoms whose images lie 13.0 Å apart. There, at one mean-value k-point, away from Γ, VASP relaxed 45 defect structures with PBEsol, and then, with r²SCAN+rVV10, the best at each charge that the defect held. A relaxation stops, often at its first step in the second functional, once it is predicted to gain under 4 meV more in the first or 8 meV in the second (16 after its first step), and that gain is counted. One that runs out of steps may have up to 50 meV left. The size correction (after Kumagai and Oba) uses a static permittivity of over 200. Of the structures in PBEsol, 24 began from random distortions, at charges of 0 and −1, and nine of these came to no usable end. Where PBEsol left other forms near the best there, the lowest few were relaxed in r²SCAN+rVV10 too. Last, four in PBEsol began from the best structure of a nearby charge. That stage found no clearly lower state that is counted.", "Only the nearest neighbours are listed, so longer bonds may be left out.", "Every value leaves out spin–orbit coupling, which in r²SCAN+rVV10 narrows the host's gap by 0.54 eV (95%).", "The host was relaxed with its symmetry kept. On a coarser k-mesh that both codes took, VASP's gap with the supercell's PAW files differs from our DFT code's in HSE06 by +0.020 eV (+2.7%), and in DD-RSH-CAM by +0.061 eV (+11.4%). The conduction-band bottom is set by our DFT code's gap, so depths below it from VASP's cells would change by as much against VASP's own.", "DD-RSH-CAM's share of exact exchange comes from the electronic permittivity in r²SCAN, and wasn't made self-consistent. Fitted to the screening in the random-phase approximation on r²SCAN's bands, its inverse range is 1.19 Å⁻¹.", "Spin–orbit coupling closes the host's gap in r²SCAN, or nearly does, and may invert its bands, so that gap's change may understate how far the edges move.", "The search can still miss a lower structure. In 91 settled defects of a random sample, twelve further random starting structures at each charge that they held lowered the least energy at some Fermi level by over 0.1 eV in 11, in r²SCAN's first supercell. The median of those falls was 0.4 eV (17% of the gap), and the largest 1.9 eV. Counting unstable charges too, 27 of 424 states fell by over 0.1 eV. This record's values include no such further random structures.", "To scale any error here, 0.1 eV is 14% of this crystal's gap in HSE06. The tests and other runs of ours that the methods' notes cite mostly used earlier builds of the programs."], "on r²SCAN+rVV10": ["Aligned by the mean electrostatic potential, HSE06's valence-band top lies 0.12 eV below r²SCAN+rVV10's, and its conduction-band bottom 0.03 eV above r²SCAN+rVV10's, whose gap is 0.57 eV with the supercell's settings. Unless it is said below, a deep level stays put while those edges move, so its depth changes by that edge's shift.", "With r²SCAN+rVV10, VASP also relaxed the states that are stable or nearly so in a larger supercell, of 128 atoms whose images lie 17.4 Å apart, and corrected them likewise. That changed their energies by +0.15 eV at −1. In that cell they and the perfect crystal were last relaxed with four k-points in place of one, which by itself changed their energies by up to 0.02 eV. The results include those changes, while the structures are the first cell's. Any other charge takes the change of the nearest one that was repeated. Counting from the valence-band top, the first cell alone gave (0/−1) shallow, under 0.01 eV from the valence-band top by a hydrogen-like model. A still larger cell might move the formation energy by up to as much again, either way.", "The level (0/−1) is shallow: no deeper state of its hole was found by a search that began in PBEsol, and a hydrogen-like model with a calculated band mass of 0.15 free-electron masses binds it by under 0.01 eV. No positive state was found to be stable in the gap (though the crossing (+1/−1) lies only 0.34 eV inside the valence band).", "At a charge of −1, it has 3 Se at 2.39 Å, where Pb had 6 Se at 3.07 Å (of which 3 Se are now 4.13 to 4.21 Å away), and lies 1.4 Å off the site.", "At a charge of +1 it or the atoms near it can rearrange, but the best such structure that was found misses being stable by 0.69 eV where it comes nearest: it has 4 Se at 2.45 to 2.49 Å, where Pb had 6 Se at 3.07 Å (of which 2 Se are now 3.72 Å away), and lies 0.7 Å off the site, and 2 Se atoms have moved 0.6 to 0.8 Å towards the defect's site.", "Where Cu has a partly filled d or f shell, its levels are less sure, since r²SCAN misplaces such a shell.", "The chemical potentials rest on energies at 0 K in r²SCAN+rVV10, by our DFT code, of the elements, the host and any competing phases, each relaxed within its symmetry and searched for lower magnetic states in small cells. Those phases were picked from lists of known and predicted crystals by earlier calculations and learned potentials' estimates, so one may have been missed. Unmeasured cells that seem to be only the host with a little of the guest weren't counted.", "The formation energy depends only on the difference between the two chemical potentials, and other pairs may give the same."], "on HSE06": ["Our DFT code then relaxed the perfect cell and five of the defect's structures in HSE06, on the same lattice but without dispersion forces. The perfect cell's atoms hardly moved. The valence-band top is the perfect cell's highest level, moved by HSE06's step from its k-point to the true top, and the gap of 0.7 eV is HSE06's by our DFT code.", "At each structure's end our DFT code searched for a lower electronic state, with the net spin free. The atoms were held in that search, so it can miss a state that is lower only once they have moved. For the states that count it found none more than 0.03 eV lower.", "At a charge of 0 the defect was also relaxed from the structure and spin that it has in DD-RSH-CAM, which gave no clearly lower state that it holds tightly.", "With r²SCAN+rVV10, VASP also relaxed the states that are stable or nearly so in a larger supercell, of 128 atoms whose images lie 17.4 Å apart, and corrected them likewise. That changed their energies by +0.15 eV at −1. In that cell they and the perfect crystal were last relaxed with four k-points in place of one, which by itself changed their energies by up to 0.02 eV. HSE06 wasn't run in that cell, and its energies at those charges are given the same changes. Any other charge takes the change of the nearest one that was repeated.", "As the Fermi level rises through the gap, the defect's charge goes from 0 to −1. (0/−1) is shallow: no deeper state of its hole was found, and a hydrogen-like model with a calculated band mass of 0.15 free-electron masses binds it by under 0.01 eV. No positive state was found to be stable in the gap.", "Counting from the valence-band top, the study from r²SCAN+rVV10's energies, in the same gap, has (0/−1) shallow, under 0.01 eV from the valence-band top by a hydrogen-like model.", "At a charge of −1, it has 3 Se at 2.42 Å, where Pb had 6 Se at 3.07 Å (of which 3 Se are now 4.12 to 4.18 Å away), and lies 1.4 Å off the site.", "In HSE06 some of the charge is in a band at a charge of +1, so that state is left out.", "The defect's own relaxation in HSE06 gained 0.03 eV at 0 and 0.02 eV at −1.", "Where Cu has a partly filled d or f shell, its levels are less sure, since its starting structures and spins come from semilocal functionals, and a hybrid too can misplace such a shell.", "These further numbers aren't settled. Another state at a charge of 0 isn't counted, since some of the charge is in a band. If it is counted, then by HSE06's own states, at +1, 0 and −1, (0/−1) lies 0.31 eV inside the valence band. The energy of so spread a hole depends on the cell. At its one k-point, the perfect crystal's highest filled level lies 0.39 eV below the valence-band top, and the hole gains up to 0.08 eV by exchange with itself.", "A shallow level's depth isn't the hybrid's own, since the model takes the mass and permittivity that the study in r²SCAN used."], "on DD-RSH-CAM": ["Our DFT code then relaxed the perfect cell and five of the defect's structures in DD-RSH-CAM, on the same lattice but without dispersion forces. The perfect cell's atoms hardly moved. The valence-band top is the perfect cell's highest level, moved by DD-RSH-CAM's step from its k-point to the true top, and the gap of 0.5 eV is DD-RSH-CAM's by our DFT code. DD-RSH-CAM's share of exact exchange falls from 100% at short range to 6% at long range, which is the inverse of the crystal's electronic permittivity, and is half way between at 0.4 Å.", "At each structure's end our DFT code searched for a lower electronic state, with the net spin free. The atoms were held in that search, so it can miss a state that is lower only once they have moved. For the states that count it found none more than 0.03 eV lower.", "At a charge of 0 the defect was also relaxed from the structure and spin that it has in HSE06, which gave no clearly lower state that it holds tightly.", "With r²SCAN+rVV10, VASP also relaxed the states that are stable or nearly so in a larger supercell, of 128 atoms whose images lie 17.4 Å apart, and corrected them likewise. That changed their energies by +0.15 eV at −1. In that cell they and the perfect crystal were last relaxed with four k-points in place of one, which by itself changed their energies by up to 0.02 eV. DD-RSH-CAM wasn't run in that cell, and its energies at those charges are given the same changes. Any other charge takes the change of the nearest one that was repeated.", "As the Fermi level rises through the gap, the defect's charge goes from 0 to −1. (0/−1) is shallow: no deeper state of its hole was found, and a hydrogen-like model with a calculated band mass of 0.15 free-electron masses binds it by under 0.01 eV. No positive state was found to be stable in the gap.", "Counting from the valence-band top, the study from r²SCAN+rVV10's energies, in HSE06's gap of 0.7 eV, has (0/−1) shallow, under 0.01 eV from the valence-band top by a hydrogen-like model.", "At a charge of −1, it has 3 Se at 2.46 Å, where Pb had 6 Se at 3.07 Å (of which 3 Se are now 3.98 to 4.03 Å away), and lies 1.2 Å off the site.", "In DD-RSH-CAM some of the charge is in a band at a charge of +1, so that state is left out.", "The defect's own relaxation in DD-RSH-CAM gained 0.10 eV at 0 and 0.07 eV at −1.", "Where Cu has a partly filled d or f shell, its levels are less sure, since its starting structures and spins come from semilocal functionals, and a hybrid too can misplace such a shell.", "A shallow level's depth isn't the hybrid's own, since the model takes the mass and permittivity that the study in r²SCAN used."]}, "run_times": ["HSE06 single point, with a search for lower states, in our DFT code (54 atoms): 352 s on 8 vCPUs (AMD EPYC).", "HSE06 relaxation, with a search for lower states, in our DFT code, 6 runs (54 atoms): 225 to 1,751 s each on 8 vCPUs (AMD EPYC, Intel Xeon).", "HSE06 band edges of the host in our DFT code (2 atoms): 8 s on 16 vCPUs (AMD EPYC).", "DD-RSH-CAM single point, with a search for lower states, in our DFT code (54 atoms): 662 s on 8 vCPUs (Intel Xeon).", "DD-RSH-CAM relaxation, with a search for lower states, in our DFT code, 6 runs (54 atoms): 717 to 5,693 s each on 8 vCPUs (AMD EPYC, Intel Xeon).", "DD-RSH-CAM band edges of the host in our DFT code (2 atoms): 8 s on 16 vCPUs (AMD EPYC).", "HSE06 single point of a reference in our DFT code, 2 runs (1 atoms): 14 to 21 s each on 8 vCPUs (AMD EPYC).", "r²SCAN+rVV10 single point, with a search for lower states, in our DFT code, 2 runs (54 atoms): 60 to 154 s each on 8 vCPUs (AMD EPYC, Intel Xeon).", "r²SCAN+rVV10 single point of a reference in our DFT code, 2 runs (1 atoms): 3 to 4 s each on 8 vCPUs (AMD EPYC)."]}